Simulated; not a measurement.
{"formula": "Sr2MgZrS5", "space_group": "Cmc2_1", "property": "spin–orbit splittings at the band edges", "method": {"name": "r²SCAN with spin–orbit coupling", "program": "dft", "known_error": "In our tests on 11 semiconductors with no atom heavier than tellurium, r²SCAN's split-off energies were typically 5% under the measured ones (in Carrier and Wei, arXiv:cond-mat/0403409), while its gaps are usually too narrow, and its spin splittings have had only one test against measurement (Sakano et al., arXiv:1205.3005)."}, "notes": ["The bands, and so the gap, were made self-consistent with spin–orbit coupling, with no atom moved.", "Coordinates of k are in the reciprocal axes of the conventional cell.", "The remaining notes are on the crystal's structure and ground state.", "The gap in r²SCAN is typically 20 to 30% too narrow, by our tests."], "values": {"r²SCAN_gap_without_the_coupling_eV": 1.56, "r²SCAN_gap_with_the_coupling_eV": 1.55, "valence_top_at": "Γ", "conduction_bottom_at": "zone-boundary point k = (0, 1, 0)", "valence_spin_splitting_meV": 0, "valence_spin_splitting_coefficient_α_eV_Å": 0.06, "conduction_spin_splitting_meV": 0, "conduction_spin_splitting_coefficient_α_eV_Å": "under 0.05"}, "structure": {"cell": {"a": 3.95, "b": 16.83, "c": 12.851}, "sites": [["Sr", "4a", 0, 0.0946, 0], ["Sr", "4a", 0, 0.1305, 0.3636], ["Mg", "4a", 0, 0.4486, 0.219], ["Zr", "4a", 0, 0.2196, 0.6451], ["S", "4a", 0, 0.0668, 0.6127], ["S", "4a", 0, 0.2731, 0.0075], ["S", "4a", 0, 0.3004, 0.2752], ["S", "4a", 0, 0.3667, 0.6712], ["S", "4a", 0, 0.4986, 0.8897]], "relaxed_in": "r²SCAN", "starting_structure": "a calculated one from the Alexandria database"}, "ground_state": {"method": "r²SCAN", "program": "dft", "energy_above_hull_meV_per_atom": 36, "magnetic_order": "none"}, "notes_on_the_results": {"notes": ["Without the coupling, neither edge is a threefold level that lies clear of the other bands, so no split-off energy is given.", "Spins at the valence edge: the band's two branches lie within 1 meV of each other. Near Γ they part by 2αk, with a linear coefficient α of 0.06 eV Å along [0 1 0] and next to nothing across it. The spins keep mostly to one axis, along [1 0 0]. Their component along it makes up 100% of their squared length, with each direction of k weighted by its splitting squared. Rashba's pattern makes up 55% of the spins' squared length, with the same weights.", "Spins at the conduction edge: the band's two branches lie within 1 meV of each other. Near the zone-boundary point k = (0, 1, 0) they have no splitting that is linear in k, or one with a coefficient under 0.05 eV Å. The fit gives about 0.005, which is too small to be resolved here."]}, "run_times": {"this_property": ["r²SCAN+SOC single point with band energies (18 atoms, 24 k-points, with a search for the band edges over many further k-points): 2.6 min on 16 vCPUs (Intel Xeon)."]}}